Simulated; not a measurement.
{"formula": "Ba2NpF8", "space_group": "C2/m", "property": "magnetic ordering temperature, exchange couplings and magnons", "method": {"name": "r²SCAN+U (U = 1 eV on Np) fit to collinear orders' energies, with a classical Monte Carlo", "program": "The DFT code and UppASD 6.0.2", "known_error": "Our tests had too few crystals with such spins to give its error."}, "notes": ["These values belong to the calculated collinear order, which may well not be the real one, and another order would have others.", "The couplings are from the energies of collinear orders, with the relaxed crystal held. 10 runs were made, in cells of up to 22 atoms. The k-meshes have 24 to 36 points.", "The Curie–Weiss temperature is much rougher than an ordering temperature, and can have the wrong sign where couplings compete.", "With the same couplings, quantum spins S would have mean-field and Curie–Weiss temperatures (S + 1)/S times as large as these classical ones.", "With a U the couplings and magnons may still be too strong. Classical spins order too low, which can hide that in the temperature.", "The remaining notes are on the crystal's structure and ground state.", "The ground state's moments on neptunium are the spins alone, without the orbital moments that spin–orbit coupling brings. The real moments on neptunium, and their order, may be quite different, or they may vanish.", "r²SCAN+U can choose the wrong magnetic order, or give one to a crystal that really has none."], "caution": "Some of these results are doubtful; see the notes after them.", "values": {"curie_temperature_K": null}, "structure": {"cell": {"a": 15.265, "b": 4.219, "c": 5.667, "beta": 110.08}, "sites": [["Ba", "4i", 0.3236, 0, 0.3178], ["Np", "2a", 0, 0, 0], ["F", "4i", 0.0948, 0, 0.3867], ["F", "4i", 0.1323, 0, 0.9272], ["F", "4i", 0.2839, 0, 0.739], ["F", "4i", 0.4869, 0, 0.2004]], "relaxed_in": "r²SCAN+U (U = 1 eV on Np)", "starting_structure": "a calculated one from the Alexandria database"}, "ground_state": {"method": "r²SCAN+U", "program": "dft", "energy_above_hull_meV_per_atom": 3, "magnetic_order": "ferromagnetic", "kind_of_order_is_decided_in_this_method": false}, "notes_on_the_results": {"notes": ["Because of the f moments of Np, none of the figures below is given as a value.", "They are fitted to E = −Σ J e·e over pairs of unit vectors, so a positive J favours parallel spins. There are 5 couplings, out to 8.1 Å, which take in those of longer bonds. They have as many terms as there are energies, so nothing tests the fit. The spins are Np 3.0 μB, by the orders' net moments. Spin–orbit coupling is left out, and the functional describes the f moments of Np badly, so what follows may be far from the truth.", "The chief couplings in meV, each with the first atom's number of such neighbours: Np–Np +0.26 (2 at 4.22 Å), 0.00 (2 at 5.67 Å), 0.00 (4 at 7.07 Å), 0.00 (4 at 7.92 Å), 0.00 (4 at 8.07 Å).", "All of one atom's couplings add up to: Np +0.52 meV.", "In the model this order is stable against every small turn, so no spiral, canting or other order lies lower.", "In a classical Monte Carlo (UppASD) it orders at 0.35 K, against 2.0 K in mean field. Its couplings of over a twentieth of the strongest join the spins only into chains. The Monte Carlo's figure then rests on what little holds the order together, and on the shape of the sample that was simulated, so it isn't given as a value. Whether and where the real crystal orders would also depend on quantum fluctuations and on the anisotropy, which is left out. The Curie–Weiss temperature is +2.0 K for these classical spins.", "Magnons, by UppASD's linear spin-wave theory without anisotropy: their band is 0.69 meV wide, and the stiffness D of ħω = Dq² is 0.21 meV Å², the geometric mean of three principal values that run from 0.03 to 3.1. That is an exchange stiffness A of 0.00 pJ/m.", "The remaining notes are on the crystal's structure and ground state.", "The magnetic order is undecided, since the lowest states are too close to rank with confidence."]}, "run_times": {"this_property": ["r²SCAN+U single point, 8 runs (22 atoms, 36 k-points, spin-polarised): 18 to 45 s each on 16 vCPUs (Intel Xeon), summing to 3.6 min.", "r²SCAN+U single point, 2 runs (22 atoms, 24 k-points, spin-polarised): 76 to 81 s each on 4 vCPUs (Intel Xeon).", "UppASD, classical Heisenberg Monte Carlo temperature scan with the model's ground state and spin waves (1 spin and 8 couplings per cell, supercells of some thousands of spins): 16 s on 16 vCPUs (Intel Xeon).", "Together these used 73 vCPU-minutes."]}}